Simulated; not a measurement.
{"formula": "TiMoN2", "space_group": "Pmmn", "property": "surface energy and work function", "of": {"face": "(0 0 1)", "termination": "Mo, with 2 N at 0.80 Å beneath it as cut"}, "method": {"name": "r²SCAN on a slab", "program": "dft", "known_error": "In our r²SCAN tests, work functions were 0.2 eV too low on average and up to 0.7 (37 faces of 16 crystals), and five elements' mean surface energies within 21% of measurement; compounds' are untested."}, "notes": ["The surface stress is rough: in our test on one face of a metal, it went from 0.8 to 1.9 N/m with the mesh and the thickness.", "The cut breaks 25.8 Mo–Mo (3.18 Å), 25.8 Mo–N (2.16 Å) and 25.8 Ti–Mo (2.91 Å) bonds per nm², for the two new faces together.", "The slab is bare and stoichiometric. A learned potential (PET-OMat) chose its cut and starting positions, from which r²SCAN relaxed it. A reconstruction may have been missed, and no other thickness was tried."], "structure": {"origin_choice": 2, "cell": {"a": 2.876, "b": 5.401, "c": 4.975}, "sites": [["Ti", "2a", 0.25, 0.25, 0.0799], ["Mo", "2b", 0.25, 0.75, 0.412], ["N", "4e", 0.25, 0.4997, 0.7498]], "relaxed_in": "r²SCAN", "starting_structure": "a calculated one from the Alexandria database", "slab": {"atoms": 24, "thickness_A": 14.9, "surface_cell": {"a": 2.88, "b": 5.4, "gamma": 90.0}}}, "values": {"surface_energy_J_per_m2": 2.2, "work_function_eV": 3.68, "tensile_surface_stress_averaged_over_directions_N_per_m": 3.5, "outer_atoms_move_out_from_slab_middle_A": {"Mo": -0.16}}, "ground_state": {"method": "r²SCAN", "program": "dft", "energy_above_hull_meV_per_atom": 51, "magnetic_order": "none"}, "run_times": {"this_property": ["The learned potential PET-OMat, first guess at the structure, which DFT may not use (8 atoms): 8 s on 4 vCPUs (Intel Xeon).", "The learned potential PET-OMat, screening and relaxations of candidate slabs, 3 runs (at most 112 atoms): from 41 s (1 face) to 1.8 min (13 faces) on 16 vCPUs (Intel Xeon), summing to 3.2 min.", "r²SCAN relaxation in a fixed cell (24 atoms, 91 k-points, cell with vacuum, 5 steps): 3 s on one H100 GPU.", "r²SCAN single point, 3 runs: from 23 s (8 atoms, 2,660 k-points) to 57 s (24 atoms, 190 k-points, cell with vacuum) on 4 vCPUs (Intel Xeon 6975P-C), summing to 1.8 min.", "r²SCAN relaxation in a fixed cell, 2 runs (24 atoms, cell with vacuum, 6 steps): 22 s (104 k-points) and 23 s (65 k-points) on 16 vCPUs (AMD EPYC).", "r²SCAN single point, 3 runs: from 9 s (8 atoms, 2,508 k-points) to 21 s (24 atoms, 152 k-points, cell with vacuum) on 16 vCPUs (AMD EPYC), summing to 50 s.", "Together these used 84 vCPU-minutes and 3 s of an H100.", "These runs were for 3 cuts of its faces together."]}}